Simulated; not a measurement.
{"formula": "Cs2Hg3I8", "space_group": "Cm", "property": "the gap and the moments in a hybrid functional", "method": {"name": "a hybrid functional, starting from the crystal as relaxed in r²SCAN+rVV10", "program": "dft", "settings": {"hybrid": "B3LYP"}, "run_in": "B3LYP", "as_run": ["The DFT code calculated the crystal as relaxed in r²SCAN+rVV10, with no atom moved, in B3LYP, which has 20% exact exchange at every range, with parameters fitted to molecules."], "in_general": "Bands and any moments are made self-consistent in the hybrid from the ground state's magnetic order, with atoms held and without spin–orbit coupling. The less a crystal screens, the more exact exchange it needs. In our tests against 125 nonmagnetic solids' measured gaps, HSE06 was mostly nearer where PBE0 gave under 5 eV, which averaged 0.5 too wide. PBE0 was nearer above. Beyond 6.5 eV both fell short. The DFT code gives the levels and the moments, and our own scripts find the band edges among them.", "caveats": ["Spin–orbit coupling, which is left out, may narrow this gap. In our tests on 207 iodides, pooled over methods from PBE and r²SCAN to hybrids and G₀W₀, it took 0.2 eV off the gap in the median, and up to 0.5."]}, "notes": ["The DFT code calculated the crystal as relaxed in r²SCAN+rVV10, with no atom moved, in B3LYP, which has 20% exact exchange at every range, with parameters fitted to molecules."], "structure": {"cell": {"a": 7.37, "b": 21.858, "c": 7.665, "beta": 110.16}, "sites": [["Cs", "4b", 0, 0.1309, 0], ["Hg", "2a", 0.2257, 0, 0.5516], ["Hg", "4b", 0.3784, 0.1942, 0.6405], ["I", "2a", 0.3204, 0, 0.9272], ["I", "2a", 0.8759, 0, 0.2753], ["I", "4b", 0.0101, 0.3067, 1.0202], ["I", "4b", 0.4606, 0.3086, 0.4961], ["I", "4b", 0.4777, 0.0943, 0.4646]], "relaxed_in": "r²SCAN+rVV10", "starting_structure": "a calculated one from the Materials Project"}, "values": {"band_gap_by_B3LYP_in_eV": 2.89}, "notes_on_the_results": {"notes": ["Band gap (B3LYP): 2.89 eV, direct, at Γ. Spin–orbit coupling, which is left out, may narrow this gap. In our tests on 207 iodides, pooled over methods from PBE and r²SCAN to hybrids and G₀W₀, it took 0.2 eV off the gap in the median, and up to 0.5. r²SCAN+rVV10's own gap is 2.03 eV, and direct."]}, "run_times": {"this_calculation": ["B3LYP single point with band energies (13 atoms, 20 k-points, bands at 4 k-points): 4.5 min on 32 vCPUs (Intel Xeon)."]}}